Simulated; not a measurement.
{"formula": "SmIrIn2", "space_group": "Cmcm", "property": "orbital make-up of the electronic states", "method": {"name": "r²SCAN, with Löwdin's projections of the states", "program": "our DFT code", "known_error": "In our tests on 61 crystals, our DFT code and VASP agreed within 0.05 eV on a centre and 1 point on a share nine times in ten, but another choice of orbitals often changes a share by 10 to 60% of itself, and typically moves a centre by 0.1 eV, or by 0.3 for an early metal's d and 0.7 for a metal's p."}, "notes": ["Our DFT code projects the states on free atoms' orbitals, made orthogonal by Löwdin's method, and our own script averages over energy, so counts and shares are approximate.", "A shell's centre is the mean energy of the middle 80% of its filled states, over all its element's atoms, and its marks are the means around their 10% and 90% points. Its count includes its share of the bonds, so a formally empty shell has one too.", "Energies are from the Fermi level, and states are counted down to −12 eV, or −17 for Sm 5d, In 5s and In 5p. A shell may have gaps between its marks, so its centre is a mean and needn't be a level. Weight in a distant band can pull a mark far out, and the centre too.", "Densities of states are of both spins, and are converged to about 5%, except beside narrow peaks and in dips. Those at the Fermi level are averaged over about 0.1 eV, so beside a steep edge they take in its tail.", "The rest of the states lies in shells that aren't named, such as most elements' outer s, or in no orbital, as between the atoms. Most metals' empty p shells aren't projected on, so their neighbours' counts and shares take in part of that weight.", "The d shell of Sm is wide enough to take in part of the neighbours' states, so its weight in the filled states and at the Fermi level can be too high.", "These states are calculated without spin–orbit coupling, which would split In 5p and Ir 5d.", "The remaining notes are on the crystal's structure and ground state.", "Sm is calculated as trivalent, with its 4f electrons held in the core, so their moment and levels are left out. Its PAW file is pslibrary's, regenerated with an added f projector that was set by agreement with VASP.", "The ground state's values with spin–orbit coupling are our DFT code's without it, plus the changes that VASP finds in r²SCAN, since our DFT code can't add it with our PAW files that hold 4f electrons in the core."], "values": {"filled_shells": {"Sm 5d": {"electrons_per_atom": 2.1, "centre_eV": -2.62, "lower_mark_eV": -6.2, "upper_mark_eV": -0.4}, "Ir 5d": {"electrons_per_atom": 8.1, "centre_eV": -2.42, "lower_mark_eV": -3.9, "upper_mark_eV": -1.1}, "In 5s": {"electrons_per_atom": 1.1, "centre_eV": -6.14, "lower_mark_eV": -8.4, "upper_mark_eV": -2.2}, "In 5p": {"electrons_per_atom": 2.1, "centre_eV": -3.07, "lower_mark_eV": -6.8, "upper_mark_eV": -0.5}}, "states_at_the_fermi_level_per_eV_per_atom": 0.58, "mean_states_per_eV_per_atom_in_ranges_from_the_fermi_level": {"−1.5 to 0 eV": 0.58, "−0.3 to 0 eV": 0.51, "0 to 0.3 eV": 0.6, "0 to 1.5 eV": 0.38}, "shares_at_the_fermi_level_percent": {"In 5p": 37, "Sm 5d": 33, "Ir 5d": 18, "In 5s": 4, "the rest": 8}, "states_at_the_fermi_level_per_eV_per_atom_of_its_element": {"Sm 5d": 0.77, "Ir 5d": 0.41, "In 5s": 0.049, "In 5p": 0.43}}, "structure": {"cell": {"a": 4.361, "b": 10.303, "c": 7.958}, "sites": [["Sm", "4c", 0, 0.0701, 0.25], ["Ir", "4c", 0, 0.7806, 0.25], ["In", "8f", 0, 0.3552, 0.0513]], "relaxed_in": "r²SCAN", "starting_structure": "a calculated one from the Materials Project"}, "ground_state": {"method": "r²SCAN", "program": "our DFT code", "energy_above_hull_meV_per_atom": 0, "magnetic_order_without_4f_moments": "none"}, "notes_on_the_results": {"notes": ["Within 1.5 eV of the Fermi level the density of states, per eV and atom and averaged over about 0.1 eV, is highest (0.72) at −1.20 eV. Within 1.5 eV of the Fermi level it is lowest (0.18) at +1.10 eV."]}, "run_times": {"this_property": ["Our DFT code, r²SCAN single point with density of states (8 atoms, 405 k-points, 2,304-point k-mesh for the density of states): 25 s on 16 vCPUs (AMD EPYC)."]}}